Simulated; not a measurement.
{"fragment": "CH2C", "formula": "C2H2", "covered_by": "CO*, 6 in the cell, or 6.0 a nm²", "face": "Rh(111)", "about": "Part of a network of reactions for the thermal atomic layer deposition of Rh on itself. The slab was cut from the crystal at rev-vdW-DF2's lattice (a = 3.811 Å), and is 6.6 Å thick, with its lowest 50% of atoms held. In rev-vdW-DF2's tests of this slab with Cl, CO and an adatom, a finer k-mesh than the energies' moved an energy of adsorption by up to 0.01 eV (0.6%), a wider cell (where the site was the same) by 0.04 eV (2.1%), and more held layers by 0.06 eV (3.0%), where the percentages are of those energies' mean size. The clean slab has no moment in rev-vdW-DF2, but r²SCAN+rVV10 has a magnetic state that is 3 meV an atom lower, which isn't used.", "method": "Plane-wave PAW DFT in our DFT code. rev-vdW-DF2 made the structures and vibrations, from starts that learned potentials proposed, and r²SCAN+rVV10, optB88-vdW and RPBE are single points on those structures. optB88-vdW is close kin to rev-vdW-DF2, so their agreement shows little. RPBE has no dispersion, so it binds large fragments too weakly, to the slab and to each other. A star marks what is adsorbed. Energies are electronic, with no zero-point energy unless they say so. PET-MAD ran with D3 dispersion. The slab is Rh64, with its lowest 32 atoms held, in a cell of 1.01 nm² by 22.5 Å, with a dipole correction. Its k-mesh is 2×2 shifted for structures and 3×3 shifted for energies, which are extrapolated from a Gaussian smearing of 0.2 eV. Each energy had a search for lower electronic states. rev-vdW-DF2's also tested for a magnet, and the other methods have spin only where it found one. In a bond or a structure the slab's atoms are marked (s) and the layer's (l), and z is from the slab's highest atom under the layer alone. Atoms count as bonded within 1.22 times the sum of their covalent radii plus 0.1 Å, and hollows of different stacking aren't told apart. Wavenumbers are with the slab held still, so by the reduced mass the stretch of a bond to one of its atoms is too low, by up to about half where that atom is much the lighter. The layer is held still too, so the stretch of a heavy atom's bond to one of its light atoms can be several times too low. The layer's copies are spectators, and whatever the equation names is added to them. Every structure has that same count, which stay whole on the slab but are arranged anew, and its energy is taken against the layer alone, as its own search arranged it, which needn't be the lowest way. What is added can squeeze the spectators into the rest of a small cell, which can cost more than on a wide face at this coverage. Only a metal atom that is added, bare or in a complex, may bond to spectators, and not if one of its ligands is their like. Any other bond to one counts as another species, and so as another step. Whether such a layer would form, or last at a process's temperature, isn't tested here.", "the_layer_alone_in_rev-vdW-DF2": {"copies_by_their_bonds": {"C to 3 Rh": 6}}, "known_errors": ["Against 9 binding energies of H, O and small molecules on Ru, Rh and Ir, derived from measurements, the mean absolute error was 0.33 eV (29% of the mean size) in rev-vdW-DF2, 0.49 (43%) in r²SCAN+rVV10, 0.33 (29%) in optB88-vdW and 0.29 (25%) in RPBE. In rev-vdW-DF2, all of them were too strong. RPBE's error is mostly that of NH₃ and two alkanes, which it binds too weakly or not at all. In rev-vdW-DF2, 7 differences between them of over 0.2 eV (0.61 on average) were 25% off, and 100% had the right sign. So rev-vdW-DF2 missed our pass mark (0.2 eV and 25%, with differences under 50% off and 85% right in sign). Trends between faces are barely tested. No measured case had a halogen, a precursor or a large ligand, or was on Mo or a compound.", "That check is of clean faces. Among spectators only two values were checked, water's binding among O on Ru and CO's barrier to burning among O on Rh (with 0.44 of a layer, against the measured 0.5), and the mean absolute error was 0.18 eV (20% of the mean size) in rev-vdW-DF2, 0.33 (37%) in r²SCAN+rVV10, 0.18 (21%) in optB88-vdW and 0.27 (30%) in RPBE. These are too few for a pass.", "A lower arrangement may exist. A fragment that is no step's reactant has seldom had such a start.", "Of 161 random states and tops on covered faces, a search twice as long from another seed found one lower by over 0.1 eV for 29 (18%), by 1.12 eV at most, and only a higher one for 25. It found one for 1 of the 2 that had none.", "In 14 random cases with no spin in the narrower cells, VASP's r²SCAN+rVV10 gave the saddles' heights over their two ends within 0.008 eV of this program's on average (1.0% of their mean size), and 0.04 eV at worst."], "search": "The learned potential PET-MAD relaxed 56 starts, and then 32 changes to the lowest. Another learned potential relaxed the lowest again. DFT relaxed 5 of the proposed structures.", "reaction": "2 CH4(g) → CH2C* + 3 H2(g)", "its_energy_eV": {"covered": {"rev-vdW-DF2": 1.58, "r²SCAN+rVV10": 1.69, "optB88-vdW": 1.61, "RPBE": 2.46, "range": "0.88 eV, 48% of their mean size (0.11 eV without RPBE)", "signs": "agree"}, "clean": {"rev-vdW-DF2": 1.59, "r²SCAN+rVV10": 1.69, "optB88-vdW": 1.65, "RPBE": 2.34}}, "rise_from_the_clean_face_eV": {"rev-vdW-DF2": -0.01, "r²SCAN+rVV10": 0.01, "optB88-vdW": -0.03, "RPBE": 0.12, "range": "0.15 eV, of values near zero (0.04 eV without RPBE)", "signs": "too near zero to tell"}, "in_rev-vdW-DF2": {"bonded": "C to 3 Rh; C to 1 Rh", "bonded_on_the_clean_face": "C to 3 Rh; C to 1 Rh", "bonds_to_the_slab_Å": {"C1–Rh(s)": [1.97, 1.98, 2.04], "C2–Rh(s)": [2.29]}, "own_bonds_Å": {"C1–C2": 1.39, "C2–H3": 1.09, "C2–H4": 1.09}, "bader_charge_e": -0.14, "bader_charges_e": {"C1": -0.3, "C2": -0.06, "H3": 0.11, "H4": 0.11}, "work_function_eV": {"the_layer_alone": 6.9, "with_it": 6.59}, "wavenumbers_cm-1": "202 220 370 427 538 647 914 943 1293 1419 3007 3092", "to_the_nearest_spectators_Å": ["H4–O(l) 2.59", "H3–O(l) 2.59", "C1–C(l) 3.11"], "structure_Å": "C1 0.00 0.00 1.24; C2 0.00 -1.02 2.18; H3 -0.93 -1.33 2.67; H4 0.93 -1.33 2.67; Rh(s) 0.00 -1.59 -0.04; Rh(s) -1.35 0.75 0.01; Rh(s) 1.34 0.74 0.00; O(l) 2.82 -3.09 2.50; O(l) -2.82 -3.09 2.50; C(l) 2.71 1.53 1.39"}, "run_times": ["a search for a fragment's layers with the learned potential PET-MAD (104 atoms): 1,546 s on 16 vCPUs (AMD EPYC).", "anneals by molecular dynamics, and relaxations with a learned potential, and not DFT (76 atoms): 81 s on one shared H100.", "relaxations with a learned potential, and not DFT, 2 runs (76 to 80 atoms): 2 to 3 s each on one shared H100.", "rev-vdW-DF2 relaxation of a slab in our DFT code, 9 runs (76 to 80 atoms): 43 to 303 s each on 16 vCPUs (AMD EPYC, Intel Xeon).", "rev-vdW-DF2 single point on a slab in our DFT code, with a search for lower electronic states, 4 runs (76 to 80 atoms): 33 to 343 s each on 16 vCPUs (AMD EPYC).", "a search for a fragment's poses with the learned potential PET-MAD (68 atoms): 117 s on 16 vCPUs (AMD EPYC).", "a search for a fragment's poses among spectators with the learned potential PET-MAD (80 atoms): 184 s on 16 vCPUs (AMD EPYC).", "r²SCAN+rVV10 single point on a slab in our DFT code, with a search for lower electronic states, 2 runs (76 to 80 atoms): 191 to 242 s each on 16 vCPUs (AMD EPYC, Intel Xeon).", "optB88-vdW single point on a slab in our DFT code, with a search for lower electronic states, 2 runs (76 to 80 atoms): 53 to 56 s each on 16 vCPUs (AMD EPYC).", "RPBE single point on a slab in our DFT code, with a search for lower electronic states, 2 runs (76 to 80 atoms): 43 to 45 s each on 16 vCPUs (AMD EPYC).", "rev-vdW-DF2 force constants of an adsorbate by finite differences in our DFT code (80 atoms): 477 s on 16 vCPUs (Intel Xeon)."]}